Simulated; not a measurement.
{"formula": "Ba6Au3O", "space_group": "Cmc2_1", "property": "Bader charges", "method": {"name": "r²SCAN, with Bader's analysis of the density", "program": "our DFT code", "known_error": "In our tests on over 100 crystals, our DFT code's and VASP's mean charges of an element differed by 0.01 e in the median, and by about 0.3 e at most, in perchlorates, where our DFT code's match a calculation with all the electrons."}, "notes": ["Sites are numbered by element in the order of the structure's list, and are given only where an element's atoms differ by 0.05 e or more.", "A Bader charge is not an oxidation state: in a salt it's usually smaller, and in an alloy it also counts how the atoms share the space.", "Our own script averages the atoms' charges, and gives any maximum of the density on a bond between two like atoms of a non-metal or metalloid to those atoms.", "Electrons between the atoms, as in an electride, count as an atom's unless the density has a maximum there.", "The values leave out spin–orbit coupling."], "values": {"mean_charges_e": {"Ba": 1.12, "Au": -1.74, "O": -1.49}, "charges_of_unlike_sites_e": {"Ba1": 1.22, "Ba2": 1.18, "Ba3": 1.17, "Ba4": 0.98, "Au1": -1.83, "Au2": -1.7}, "mean_basin_volumes_Å3": {"Ba": 36.1, "Au": 52.9, "O": 19.9}}, "structure": {"cell": {"a": 12.76, "b": 16.092, "c": 7.707}, "sites": [["Ba", "4a", 0, 0.0521, 0], ["Ba", "4a", 0, 0.2161, 0.4264], ["Ba", "8b", 0.1536, 0.2673, 0.952], ["Ba", "8b", 0.1652, 0.4769, 0.4392], ["Au", "4a", 0, 0.3931, 0.7184], ["Au", "8b", 0.1722, 0.1036, 0.6595], ["O", "4a", 0, 0.2005, 0.0988]], "relaxed_in": "r²SCAN", "starting_structure": "a calculated one from the Alexandria database"}, "ground_state": {"method": "r²SCAN", "program": "our DFT code", "energy_above_hull_meV_per_atom": 19, "magnetic_order": "none"}, "run_times": {"this_property": ["Our DFT code, r²SCAN single point with Bader charges (20 atoms, 120 k-points): 57 s on 16 vCPUs (AMD EPYC)."]}}